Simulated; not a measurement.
{"formula": "FeRh2Ir", "space_group": "Cm", "property": "Mössbauer parameters", "of": {"nucleus": "193Ir"}, "method": {"name": "r²SCAN", "program": "dft", "known_error": "These runs use the DFT code's usual PAW data, as the ground state did."}, "notes": ["The hyperfine field rests on the calculated magnetic order, leaves out its orbital and dipolar parts, which can be as large, and isn't given as a value. It has hardly been tested at this nucleus, and may be several times off.", "Spin–orbit coupling is left out, which can move the gradients at and beside Ir. In our tests it moved some heavy elements' by next to nothing, and Bi's in Bi₂Se₃ by over half.", "The gradients are those of the magnetic state, whose order, uneven filling of the orbitals or slight distortion can give a site a gradient or an asymmetry that the structure's symmetry forbids.", "Where the asymmetry is near 1, the signs and Vzz's axis say little.", "A range runs over a site's atoms, which the magnetic state makes differ.", "The remaining notes are on the crystal's structure and ground state.", "r²SCAN puts the magnetic metals Cr, Fe and Co too low in energy beside many of their compounds, so one that has been made can seem unstable, most of all where that element is among its competing phases.", "r²SCAN can give a metal moments that are too large, or that the real one lacks, and can choose the wrong order."], "values": {"sites": {"Ir": {"isomer_shift_mm_per_s": 0.77, "quadrupole_splitting_mm_per_s": {"from": -0.29, "to": 0.19}, "Vzz_1e21_V_per_m2": {"from": -1.69, "to": 1.25}, "asymmetry": {"from": 0.02, "to": 0.82}, "contact_hyperfine_field_T": null}}}, "structure": {"cell": {"a": 8.872, "b": 2.695, "c": 4.623, "beta": 101.04}, "sites": [["Fe", "2a", 0, 0, 0], ["Rh", "2a", 0.2526, 0, 0.7588], ["Rh", "2a", 0.4974, 0, 0.4965], ["Ir", "2a", 0.7468, 0, 0.2544]], "relaxed_in": "r²SCAN", "starting_structure": "a calculated one from the Alexandria database"}, "ground_state": {"method": "r²SCAN", "program": "dft", "energy_above_hull_meV_per_atom": 32, "magnetic_order": "antiferromagnetic"}, "notes_on_the_results": {"notes": ["The parameters are for atoms at rest. Velocities are for the γ ray of 73 keV. The splitting has the sign of eQVzz, for the ground level's tabulated quadrupole moment Q of +751 mb (Stone, IAEA, INDC(NDS)-0833, 2021).", "At Ir, a coarser mesh of k-points changes the quadrupole splitting by 0.05 mm/s.", "At Ir the calculation gives a contact hyperfine field of size 19.9 to 26.5 T.", "By Löwdin's projections in the DFT code, Ir's d orbitals hold 7.92 electrons, and dxy + dx²−y² − (dxz + dyz)/2 − dz² is −0.03, with z along the axis of Vzz. These counts move charge from anions to cations, so they compare only between sites with like neighbours, and to about 0.03 electron. A positive imbalance makes Vzz more positive, but uneven p orbitals, which aren't counted, often outweigh it.", "The isomer shift is against Ir metal, from the density at the nucleus by a straight line that is fitted to the measured shifts of 7 sites. So few sites make the known error itself unsure, and five of them are complex ions, which we calculated in salts of our own choice."]}, "run_times": {"this_property": ["r²SCAN single point with electric field gradients (16 atoms, 840 k-points, spin-polarised): 3.8 min on 16 vCPUs (Intel Xeon).", "r²SCAN single point with electric field gradients on a coarser k-mesh as a check (16 atoms, 432 k-points, spin-polarised): 5.0 min on 16 vCPUs (Intel Xeon).", "r²SCAN single point (16 atoms, 1,080 k-points, spin-polarised): 6.8 min on 16 vCPUs (Intel Xeon).", "Together these used 4.2 vCPU-hours."]}}